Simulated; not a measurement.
{"formula": "Ba2Rh3O8", "space_group": "C2/m", "property": "orbital make-up of the electronic states", "method": {"name": "r²SCAN, with Löwdin's projections of the states", "program": "our DFT code", "known_error": "In our tests on 61 crystals, our DFT code and VASP agreed within 0.05 eV on a centre and 1 point on a share nine times in ten, but another choice of orbitals often changes a share by 10 to 60% of itself, and typically moves a centre by 0.1 eV, or by 0.3 for an early metal's d and 0.7 for a metal's p."}, "notes": ["Our DFT code projects the states on free atoms' orbitals, made orthogonal by Löwdin's method, and our own script averages over energy, so counts and shares are approximate.", "A shell's centre is the mean energy of the middle 80% of its filled states, over all its element's atoms, and its marks are the means around their 10% and 90% points. Its count includes its share of the bonds, so a formally empty shell has one too.", "What a shell has below the lowest energy that is counted, as in the 2s bands of N, O and F, is left out, so its count can be short.", "Energies are from the valence-band top, and states are counted down to −12 eV, or −17 for Ba 5p. A shell may have gaps between its marks, so its centre is a mean and needn't be a level. Weight in a distant band can pull a mark far out, and the centre too.", "The shares of the highest filled and the lowest empty state are means over any states that are degenerate with them. Those within 0.3 eV can differ, since a flatter band nearby can outweigh that state.", "The rest of the states lies in shells that aren't named, such as most elements' outer s, or in no orbital, as between the atoms. Most metals' empty p shells aren't projected on, so their neighbours' counts and shares take in part of that weight.", "The empty d shell of Ba is projected on for the shares, and not for the counts.", "The d shell of Ba is wide enough to take in part of the neighbours' states, so its weight in the filled states can be too high.", "These states are calculated without spin–orbit coupling, which would split Ba 5p.", "The remaining notes are on the crystal's structure and ground state.", "r²SCAN can choose the wrong magnetic order, or give one to a crystal that really has none."], "caution": "The crystal's structure or ground state is in some doubt; see the notes after the results.", "values": {"filled_shells": {"Ba 5p": {"electrons_per_atom": 5.8, "centre_eV": -11.61, "lower_mark_eV": -11.9, "upper_mark_eV": -9.9}, "Rh 4d": {"electrons_per_atom": 7.0, "centre_eV": -3.21, "lower_mark_eV": -6.2, "upper_mark_eV": -0.4}, "O 2p": {"electrons_per_atom": 5.0, "centre_eV": -3.71, "lower_mark_eV": -6.1, "upper_mark_eV": -1.1}}, "shares_within_0.3_eV_of_the_valence_band_top_percent": {"Rh 4d": 52, "O 2p": 43, "Ba 5d": 2, "the rest": 3}, "shares_within_0.3_eV_of_the_conduction_band_bottom_percent": {"Rh 4d": 53, "O 2p": 41, "Ba 5d": 2, "the rest": 3}, "shares_of_the_highest_filled_state_percent": {"Rh 4d": 51, "O 2p": 45, "Ba 5d": 1, "the rest": 2}, "shares_of_the_lowest_empty_state_percent": {"Rh 4d": 59, "O 2p": 33, "Ba 5d": 5, "the rest": 3}}, "structure": {"cell": {"a": 12.076, "b": 6.296, "c": 5.367, "beta": 109.91}, "sites": [["Ba", "4i", 0.2809, 0, 0.8238], ["Rh", "2a", 0, 0, 0], ["Rh", "4h", 0, 0.2542, 0.5], ["O", "4i", 0.0893, 0, 0.4026], ["O", "4i", 0.4019, 0, 0.52], ["O", "8j", 0.0894, 0.2164, 0.8808]], "relaxed_in": "r²SCAN", "starting_structure": "a calculated one from the Alexandria database"}, "ground_state": {"method": "r²SCAN", "program": "our DFT code", "energy_above_hull_meV_per_atom": 40, "magnetic_order": "antiferromagnetic"}, "notes_on_the_results": {"notes": ["The highest energy at which Ba 5p holds most of the states is −11.20 eV, and the next band begins 4.35 eV above that.", "The remaining notes are on the crystal's structure and ground state.", "In its magnetic order, a distortion strains the crystal by up to 1.9% and shifts atoms by up to 0.09 Å, which is averaged out in the structure that is given.", "Without a U, the gap in r²SCAN of a compound with moments on an open d shell can be several times too narrow.", "The ground state leaves out spin–orbit coupling, which is strong on Rh, and can change or remove the moments, and with them the order and any gap."]}, "run_times": {"this_property": ["Our DFT code, r²SCAN single point with density of states, 2 runs (26 atoms, 90 k-points, 600-point k-mesh for the density of states, spin-polarised): 5.8 to 6.7 min each on 16 vCPUs (AMD EPYC).", "Of these, the runs added for the analysis of the shells (methods run: r²SCAN) used 1.8 vCPU-hours.", "Of these, the runs added for the analysis of the band edges (methods run: r²SCAN) used 94 vCPU-minutes.", "A calculation may also rest on runs that weren't added for it."]}}